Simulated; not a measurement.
{"formula": "CaMnP2O7", "space_group": "P-1", "property": "infrared spectrum", "method": {"name": "r²SCAN+U (U = 1.7 eV on Mn), from the harmonic vibrations at Γ and the Born charges, with those charges from Berry phases, and with the electronic permittivity in HSE06", "program": "dft", "known_error": "In our tests of r²SCAN on 200 measured infrared and Raman lines of 41 crystals, half of the frequencies were within 1.6% and nine in ten within 7%, soft ones worst, but no intensity was compared with a measurement; none of those tests was on a magnet."}, "notes": ["In our tests HSE06's electronic permittivity was 5% below the measured one in MnO, and 7 to 25% below PBEsol+U's in four oxides.", "By symmetry, the optical modes are 33Ag, seen in Raman spectra alone; and 30Au, seen in infrared spectra alone.", "Only a few kinds of bond are examined in naming a mode's motion, so it may also stretch others.", "The lines are at their harmonic, transverse frequencies. Stability away from Γ wasn't calculated. Intensities are areas, averaged over directions and for a mole of the formula as it's written. A relative one has the largest as 100, and is null where symmetry forbids the line. Only the main shares of the kinetic energy are given.", "The remaining notes are on the crystal's structure and ground state.", "In our tests on oxides of divalent Mn or Ni, the gap in r²SCAN with a U was mostly too narrow, by up to 1.8 eV.", "r²SCAN+U can choose the wrong magnetic order, or give one to a crystal that really has none."], "structure": {"cell": {"a": 6.548, "b": 6.644, "c": 6.606, "alpha": 65.94, "beta": 83.15, "gamma": 87.22}, "sites": [["Ca", "2i", 0.1298, 0.3147, 0.2358], ["Mn", "2i", 0.3497, 0.7332, 0.3951], ["P", "2i", 0.1459, 0.2405, 0.7357], ["P", "2i", 0.3675, 0.8183, 0.864], ["O", "2i", 0.0199, 0.8087, 0.3822], ["O", "2i", 0.0672, 0.3573, 0.8821], ["O", "2i", 0.2366, 0.0162, 0.9017], ["O", "2i", 0.2537, 0.7588, 0.7098], ["O", "2i", 0.322, 0.3612, 0.5554], ["O", "2i", 0.3673, 0.6439, 0.1006], ["O", "2i", 0.4192, 0.0862, 0.2425]], "relaxed_in": "r²SCAN+U (U = 1.7 eV on Mn)", "starting_structure": "a measured one from the Crystallography Open Database"}, "values": {"infrared_active_lines": 30, "strongest_line_cm-1": 1131, "its_intensity_km_per_mol": 1263, "total_intensity_km_per_mol": 7454, "highest_polar_longitudinal_frequency_cm-1": 1234, "lines": [{"frequency_cm-1": 86, "symmetry": "Ag", "relative_intensity": null, "raman_active": true, "kinetic_energy": "O 48%, Ca 32%"}, {"frequency_cm-1": 102, "symmetry": "Ag", "relative_intensity": null, "raman_active": true, "kinetic_energy": "Mn 46%, Ca 24%, O 21%"}, {"frequency_cm-1": 108, "symmetry": "Au", "relative_intensity": 0, "raman_active": false, "kinetic_energy": "O 33%, Ca 29%, Mn 28%"}, {"frequency_cm-1": 112, "symmetry": "Ag", "relative_intensity": null, "raman_active": true, "kinetic_energy": "O 47%, Ca 33%"}, {"frequency_cm-1": 132, "symmetry": "Au", "relative_intensity": 11, "raman_active": false, "kinetic_energy": "Ca 51%, O 34%"}, {"frequency_cm-1": 133, "symmetry": "Ag", "relative_intensity": null, "raman_active": true, "kinetic_energy": "O 73%"}, {"frequency_cm-1": 137, "symmetry": "Ag", "relative_intensity": null, "raman_active": true, "kinetic_energy": "Mn 37%, O 28%, Ca 24%"}, {"frequency_cm-1": 152, "symmetry": "Ag", "relative_intensity": null, "raman_active": true, "kinetic_energy": "O 38%, Mn 32%, P 21%"}, {"frequency_cm-1": 162, "symmetry": "Au", "relative_intensity": 6, "raman_active": false, "kinetic_energy": "O 67%, Mn 28%"}, {"frequency_cm-1": 168, "symmetry": "Ag", "relative_intensity": null, "raman_active": true, "kinetic_energy": "Mn 46%, O 32%"}, {"frequency_cm-1": 169, "symmetry": "Au", "relative_intensity": 9, "raman_active": false, "kinetic_energy": "O 35%, Ca 30%, Mn 22%"}, {"frequency_cm-1": 175, "symmetry": "Ag", "relative_intensity": null, "raman_active": true, "kinetic_energy": "O 46%, Mn 22%, P 19%"}, {"frequency_cm-1": 187, "symmetry": "Au", "relative_intensity": 14, "raman_active": false, "kinetic_energy": "O 50%, Mn 42%"}, {"frequency_cm-1": 195, "symmetry": "Ag", "relative_intensity": null, "raman_active": true, "kinetic_energy": "O 74%, Ca 19%", "motion": "bends P₂O₇ groups"}, {"frequency_cm-1": 195, "symmetry": "Au", "relative_intensity": 5, "raman_active": false, "kinetic_energy": "O 49%, Mn 32%"}, {"frequency_cm-1": 205, "symmetry": "Ag", "relative_intensity": null, "raman_active": true, "kinetic_energy": "O 59%, Mn 19%, P 17%"}, {"frequency_cm-1": 209, "symmetry": "Au", "relative_intensity": 3, "raman_active": false, "kinetic_energy": "O 68%, Mn 16%"}, {"frequency_cm-1": 222, "symmetry": "Au", "relative_intensity": 18, "raman_active": false, "kinetic_energy": "O 51%, Mn 27%, Ca 16%"}, {"frequency_cm-1": 236, "symmetry": "Au", "relative_intensity": 17, "raman_active": false, "kinetic_energy": "O 51%, Ca 24%"}, {"frequency_cm-1": 239, "symmetry": "Ag", "relative_intensity": null, "raman_active": true, "kinetic_energy": "O 63%, Ca 19%, Mn 15%"}, {"frequency_cm-1": 246, "symmetry": "Ag", "relative_intensity": null, "raman_active": true, "kinetic_energy": "O 49%, Ca 24%"}, {"frequency_cm-1": 250, "symmetry": "Au", "relative_intensity": 2, "raman_active": false, "kinetic_energy": "O 70%"}, {"frequency_cm-1": 255, "symmetry": "Ag", "relative_intensity": null, "raman_active": true, "kinetic_energy": "O 47%, Ca 35%"}, {"frequency_cm-1": 260, "symmetry": "Au", "relative_intensity": 8, "raman_active": false, "kinetic_energy": "O 68%"}, {"frequency_cm-1": 265, "symmetry": "Ag", "relative_intensity": null, "raman_active": true, "kinetic_energy": "O 62%, Mn 22%", "motion": "stretches Mn–O"}, {"frequency_cm-1": 288, "symmetry": "Au", "relative_intensity": 17, "raman_active": false, "kinetic_energy": "O 49%, Ca 38%"}, {"frequency_cm-1": 294, "symmetry": "Ag", "relative_intensity": null, "raman_active": true, "kinetic_energy": "O 54%, Ca 37%"}, {"frequency_cm-1": 347, "symmetry": "Ag", "relative_intensity": null, "raman_active": true, "kinetic_energy": "O 88%", "motion": "bends P₂O₇ groups"}, {"frequency_cm-1": 354, "symmetry": "Au", "relative_intensity": 1, "raman_active": false, "kinetic_energy": "O 88%", "motion": "bends P₂O₇ groups"}, {"frequency_cm-1": 358, "symmetry": "Au", "relative_intensity": 0, "raman_active": false, "kinetic_energy": "O 85%", "motion": "bends P₂O₇ groups"}, {"frequency_cm-1": 372, "symmetry": "Ag", "relative_intensity": null, "raman_active": true, "kinetic_energy": "O 87%", "motion": "bends P₂O₇ groups"}, {"frequency_cm-1": 388, "symmetry": "Ag", "relative_intensity": null, "raman_active": true, "kinetic_energy": "O 89%", "motion": "bends P₂O₇ groups"}, {"frequency_cm-1": 404, "symmetry": "Au", "relative_intensity": 3, "raman_active": false, "kinetic_energy": "O 89%", "motion": "bends P₂O₇ groups"}, {"frequency_cm-1": 423, "symmetry": "Ag", "relative_intensity": null, "raman_active": true, "kinetic_energy": "O 96%", "motion": "bends P₂O₇ groups"}, {"frequency_cm-1": 434, "symmetry": "Au", "relative_intensity": 3, "raman_active": false, "kinetic_energy": "O 95%", "motion": "bends P₂O₇ groups"}, {"frequency_cm-1": 480, "symmetry": "Ag", "relative_intensity": null, "raman_active": true, "kinetic_energy": "O 91%", "motion": "bends P₂O₇ groups"}, {"frequency_cm-1": 487, "symmetry": "Au", "relative_intensity": 9, "raman_active": false, "kinetic_energy": "O 85%", "motion": "bends P₂O₇ groups"}, {"frequency_cm-1": 512, "symmetry": "Ag", "relative_intensity": null, "raman_active": true, "kinetic_energy": "O 75%, P 22%", "motion": "bends P₂O₇ groups"}, {"frequency_cm-1": 524, "symmetry": "Au", "relative_intensity": 43, "raman_active": false, "kinetic_energy": "O 70%, P 29%", "motion": "bends P₂O₇ groups"}, {"frequency_cm-1": 536, "symmetry": "Ag", "relative_intensity": null, "raman_active": true, "kinetic_energy": "O 79%, P 21%", "motion": "bends P₂O₇ groups"}, {"frequency_cm-1": 536, "symmetry": "Au", "relative_intensity": 6, "raman_active": false, "kinetic_energy": "O 77%, P 21%", "motion": "bends P₂O₇ groups"}, {"frequency_cm-1": 541, "symmetry": "Au", "relative_intensity": 14, "raman_active": false, "kinetic_energy": "O 69%, P 30%", "motion": "bends P₂O₇ groups"}, {"frequency_cm-1": 554, "symmetry": "Au", "relative_intensity": 10, "raman_active": false, "kinetic_energy": "O 77%, P 22%", "motion": "bends P₂O₇ groups"}, {"frequency_cm-1": 558, "symmetry": "Ag", "relative_intensity": null, "raman_active": true, "kinetic_energy": "O 62%, P 37%", "motion": "bends P₂O₇ groups"}, {"frequency_cm-1": 581, "symmetry": "Ag", "relative_intensity": null, "raman_active": true, "kinetic_energy": "O 77%, P 21%", "motion": "bends P₂O₇ groups"}, {"frequency_cm-1": 603, "symmetry": "Au", "relative_intensity": 2, "raman_active": false, "kinetic_energy": "O 77%, P 22%", "motion": "bends P₂O₇ groups"}, {"frequency_cm-1": 608, "symmetry": "Ag", "relative_intensity": null, "raman_active": true, "kinetic_energy": "O 76%, P 23%", "motion": "bends P₂O₇ groups"}, {"frequency_cm-1": 730, "symmetry": "Au", "relative_intensity": 10, "raman_active": false, "kinetic_energy": "O 51%, P 49%", "motion": "stretches P–O symmetrically"}, {"frequency_cm-1": 747, "symmetry": "Ag", "relative_intensity": null, "raman_active": true, "kinetic_energy": "O 54%, P 45%", "motion": "stretches P–O symmetrically"}, {"frequency_cm-1": 929, "symmetry": "Ag", "relative_intensity": null, "raman_active": true, "kinetic_energy": "O 82%, P 18%", "motion": "stretches P–O"}, {"frequency_cm-1": 931, "symmetry": "Au", "relative_intensity": 67, "raman_active": false, "kinetic_energy": "O 82%, P 18%", "motion": "stretches P–O"}, {"frequency_cm-1": 998, "symmetry": "Au", "relative_intensity": 35, "raman_active": false, "kinetic_energy": "O 83%, P 17%", "motion": "stretches P–O"}, {"frequency_cm-1": 1013, "symmetry": "Ag", "relative_intensity": null, "raman_active": true, "kinetic_energy": "O 95%", "motion": "stretches P–O"}, {"frequency_cm-1": 1028, "symmetry": "Au", "relative_intensity": 35, "raman_active": false, "kinetic_energy": "O 85%, P 15%", "motion": "stretches P–O"}, {"frequency_cm-1": 1039, "symmetry": "Ag", "relative_intensity": null, "raman_active": true, "kinetic_energy": "O 73%, P 27%", "motion": "stretches P–O"}, {"frequency_cm-1": 1051, "symmetry": "Au", "relative_intensity": 79, "raman_active": false, "kinetic_energy": "O 63%, P 37%", "motion": "stretches P–O"}, {"frequency_cm-1": 1056, "symmetry": "Ag", "relative_intensity": null, "raman_active": true, "kinetic_energy": "O 59%, P 41%", "motion": "stretches P–O antisymmetrically"}, {"frequency_cm-1": 1089, "symmetry": "Ag", "relative_intensity": null, "raman_active": true, "kinetic_energy": "O 58%, P 42%", "motion": "stretches P–O antisymmetrically"}, {"frequency_cm-1": 1110, "symmetry": "Au", "relative_intensity": 43, "raman_active": false, "kinetic_energy": "O 57%, P 43%", "motion": "stretches P–O antisymmetrically"}, {"frequency_cm-1": 1131, "symmetry": "Au", "relative_intensity": 100, "raman_active": false, "kinetic_energy": "O 57%, P 43%", "motion": "stretches P–O antisymmetrically"}, {"frequency_cm-1": 1135, "symmetry": "Ag", "relative_intensity": null, "raman_active": true, "kinetic_energy": "O 57%, P 43%", "motion": "stretches P–O antisymmetrically"}, {"frequency_cm-1": 1159, "symmetry": "Au", "relative_intensity": 20, "raman_active": false, "kinetic_energy": "O 58%, P 42%", "motion": "stretches P–O antisymmetrically"}, {"frequency_cm-1": 1171, "symmetry": "Ag", "relative_intensity": null, "raman_active": true, "kinetic_energy": "O 58%, P 42%", "motion": "stretches P–O antisymmetrically"}]}, "ground_state": {"method": "r²SCAN+U", "program": "dft", "energy_above_hull_meV_per_atom": 0, "magnetic_order": "antiferromagnetic"}, "notes_on_the_results": {"notes": ["The Born charges, as means over directions and each element's atoms, are 2.52 for Ca, 2.48 for Mn, 3.52 for P and −1.72 for O. A line's dipole needn't follow from the mean Born charges, since their principal values run from −3.19 to −1.03 for O."]}, "run_times": {"this_property": ["r²SCAN+U finite-difference Γ-point phonons with their ground state (44 atoms, 18 k-points, spin-polarised): 99 min on 16 vCPUs (AMD EPYC).", "r²SCAN+U single point with Berry-phase polarisation, 67 runs (44 atoms, 36 k-points, spin-polarised): 2.2 to 6.9 min each on 16 vCPUs, summing to 4.7 h.", "HSE06 single point (44 atoms, 8 k-points, spin-polarised): 2.0 min on 16 vCPUs (Intel Xeon).", "HSE06 DFPT permittivity and Born charges with their ground state (44 atoms, 8 k-points, spin-polarised): 23 min on 32 vCPUs (AMD EPYC).", "Together these used 114 vCPU-hours."]}}